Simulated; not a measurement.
{"formula": "W5As4", "space_group": "I4/m", "property": "optical response and colour of a metal", "method": {"name": "r²SCAN", "program": "dft", "known_error": "In our tests on 21 metals, its reflectance near 633 nm missed the measured one by 4 percentage points in the median, but by 19 to 28 in copper, TiN and AuAl₂, and in an earlier test by 38 in VN."}, "notes": ["The spectrum is that of independent particles, without local fields or spin–orbit coupling. The free electrons' damping isn't calculated, but taken as 0.1 eV. The transitions between bands are smeared by 0.1 eV, and their lifetimes, which would smooth peaks and dips, are left out.", "A reflectance is a flat surface's at normal incidence, and the colour is that of its mirror reflection in daylight. They and ε are means over polarisations. The film is free-standing and has that mean ε, and the sunlight is AM1.5G. The sphere is far smaller than the wavelength, and a value for a range is a mean over photon energy. The dip is the lowest clear local minimum from 390 to 750 nm, and its place is only rough.", "The lowest plasmon is taken as the first energy at which ε₁ rises through zero with an ε₂ under 2, or under 5 if that zero is sharp. The strongest peak of energy loss can lie far higher. Over 8 eV ε₁ often grazes zero, so the plasmon can be many eV wide, and another zero could have counted. Its energy hasn't been tested against measurement."], "values": {"unscreened_plasma_energy_of_free_electrons_eV": 3.74, "least_unscreened_plasma_energy_over_polarisations_eV": 2.66, "polarisation_of_plasmon_and_onset": "along c", "lowest_plasmon_eV": 23.07, "interband_onset_eV": null, "reflectance_percent": {"450 nm": 44, "550 nm": 48, "633 nm": 53, "650 nm": 53}, "permittivity_at_633_nm": {"ε1": 5.6, "ε2": 24}, "dip_in_reflectance": {"wavelength_nm": 410, "reflectance_percent": 41}, "interband_ε2": {"0.5 eV": 32, "0.75 eV": 28, "1 eV": 26, "1.25 eV": 22, "1.5 eV": 24, "2 eV": 23, "3 eV": 13, "5 eV": 14}, "colour_CIELAB": {"L*": 76, "a*": 3, "b*": 6, "C*": 7}, "sunlight_absorbed_by_an_opaque_piece_percent": 48, "daylight_through_a_10_nm_film_percent": 24, "width_of_hyperbolic_range_eV": 0.0, "absorption_of_a_small_sphere_in_water_um2_per_um3": {"400 to 700 nm": 12, "700 to 1350 nm": 4.8}, "mean_interband_ε2_from_800_to_2500_nm": 26}, "structure": {"cell": {"a": 9.616, "c": 3.297}, "sites": [["W", "2a", 0, 0, 0], ["W", "8h", 0.2986, 0.3797, 0], ["As", "8h", 0.0564, 0.2879, 0]], "relaxed_in": "r²SCAN", "starting_structure": "a calculated one from the Alexandria database"}, "ground_state": {"method": "r²SCAN", "program": "dft", "energy_above_hull_meV_per_atom": 30, "magnetic_order": "none"}, "notes_on_the_results": {"notes": ["The free electrons' plasma energy is 3.74 eV (2.7 across c and 5.3 along c). The plasmon is given for light polarised along c, where the crystal conducts best. That polarisation's ε₁ first rises through zero at 1.14 eV, but with an ε₂ of 13 that is too damped to count as a plasmon. The lowest zero that is sharp, or has little loss, is the plasmon at 23.07 eV.", "Up to 8 eV, the mean ε₂ of the transitions between bands has a local peak of 18 at 3.5 eV. For light polarised along c, the ε₂ of the transitions between bands is already over 1 at 0.3 eV, the lowest energy that is looked at, so no onset is given. A clear window, in which it stays under 1 just above the plasmon, is looked for only where the plasmon lies under 5 eV.", "At 633 nm, depending on the polarisation, it reflects 56% across c and 48% along c, a contrast of 7 points by the unrounded values.", "Between 0.5 and 5 eV, a small sphere of it in water absorbs with its most prominent peak at 2.88 eV, where its cross-section for each volume is 15 μm² per μm³ and ε is 5.2 + 15i for the polarisation that absorbs most. By 5 eV that cross-section has risen further, to 34. The sphere's plasmon needs ε₁ near −3.5 and a small ε₂.", "From 0.34 eV to 1.13 eV, ε₁ is negative for one polarisation and positive for another, and that is the widest of several such stretches. But to count as hyperbolic it has to be larger in size than ε₂ in both, and no such range is 0.05 eV wide. Within that stretch it comes nearest at 0.88 eV, where ε is 17 + 34i across c and −14 + 15i along c."]}, "run_times": {"this_property": ["r²SCAN single point with independent-particle optics (9 atoms, 375 k-points, 138 bands, k·p interpolation between the k-points): 1.9 min on 4 vCPUs (AMD EPYC)."]}}